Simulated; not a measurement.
{"formula": "Sr2YCu2FeO7", "space_group": "Ima2", "property": "electric field gradients and quadrupole couplings", "method": {"name": "r²SCAN+U (U = 3 eV on Cu and 2.5 eV on Fe)", "program": "dft", "known_error": "In our tests on 74 crystals, none a known magnet or with a U, 83 quadrupole couplings lay typically 10% from the measured ones, but small ones can be far off, and in four salts with nearly degenerate d orbitals Fe's Mössbauer splittings were mostly 1.6 to 3 times too large."}, "notes": ["The gradients are for atoms at rest. Vzz is the tensor's principal value of largest size. A coupling is the size of eQVzz/h, for the isotope's tabulated quadrupole moment Q (Stone, IAEA, INDC(NDS)-0833, 2021). A site's number counts its element's sites in the structure's order.", "The gradients are those of the magnetic state, whose order, uneven filling of the orbitals or slight distortion can give a site a gradient or an asymmetry that the structure's symmetry forbids. Where it makes a site's atoms differ, the largest is given. An NQR line leaves out the hyperfine field of that order, which would split it.", "The remaining notes are on the crystal's structure and ground state.", "In our tests on ten oxides and oxychlorides of divalent Cu, the gap in r²SCAN with a U missed measured ones by 0.4 eV on average, and was from 1.0 too narrow to 0.4 too wide.", "r²SCAN+U can choose the wrong magnetic order, or give one to a crystal that really has none.", "Where Cu is beyond divalent, the gap and the moments can be false: r²SCAN with a U gave both to LaCuO₃, whose films are paramagnetic metals (Wang et al., arXiv:2504.07369, 2025)."], "caution": "Some of these results are doubtful; see the notes after them.", "structure": {"cell": {"a": 22.949, "b": 5.467, "c": 5.391}, "sites": [["Sr", "8c", 0.1498, 0.0138, 0], ["Y", "4a", 0, 0, 0.0033], ["Cu", "8c", 0.0726, 0.5003, 0.0039], ["Fe", "4b", 0.25, 0.5671, 0.956], ["O", "4b", 0.25, 0.6151, 0.6044], ["O", "8c", 0.0613, 0.2454, 0.2497], ["O", "8c", 0.0644, 0.7461, 0.258], ["O", "8c", 0.1744, 0.0407, 0.5223]], "relaxed_in": "r²SCAN+U (U = 3 eV on Cu and 2.5 eV on Fe)", "starting_structure": "a calculated one from the Materials Project"}, "values": {"sites": {"Sr": {"Vzz_1e21_V_per_m2": -2.96, "asymmetry": 0.57, "isotope": "87Sr", "quadrupole_coupling_size_MHz": 21.8, "highest_NQR_line_MHz": 3.54}, "Y": {"Vzz_1e21_V_per_m2": -2.91, "asymmetry": 0.02}, "Cu": {"Vzz_1e21_V_per_m2": -10.2, "asymmetry": 0.04, "Vzz_axis": "along a", "isotope": "63Cu", "quadrupole_coupling_size_MHz": 54.0, "highest_NQR_line_MHz": 27.0}, "Fe": {"Vzz_1e21_V_per_m2": -9.84, "asymmetry": 0.28}, "O1": {"Vzz_1e21_V_per_m2": -4.51, "asymmetry": 0.98, "isotope": "17O", "quadrupole_coupling_size_MHz": 2.79, "highest_NQR_line_MHz": 0.741}, "O2": {"Vzz_1e21_V_per_m2": 9.2, "asymmetry": 0.23, "isotope": "17O", "quadrupole_coupling_size_MHz": 5.69, "highest_NQR_line_MHz": 1.69}, "O3": {"Vzz_1e21_V_per_m2": 9.32, "asymmetry": 0.24, "isotope": "17O", "quadrupole_coupling_size_MHz": 5.77, "highest_NQR_line_MHz": 1.71}, "O4": {"Vzz_1e21_V_per_m2": 3.5, "asymmetry": 0.23, "isotope": "17O", "quadrupole_coupling_size_MHz": 2.17, "highest_NQR_line_MHz": 0.644}}}, "ground_state": {"method": "r²SCAN+U", "program": "dft", "energy_above_hull_meV_per_atom": 7, "magnetic_order": "antiferromagnetic"}, "notes_on_the_results": {"notes": ["Among the atoms of Cu, Vzz lies along 4 different directions.", "By Löwdin's projections, Cu's d orbitals hold 9.32 electrons, and dxy + dx²−y² − (dxz + dyz)/2 − dz² is −0.55, with z along the axis of Vzz. These counts move charge from anions to cations, so they compare only between sites with like neighbours, and to about 0.03 electron. A positive imbalance makes Vzz more positive, but uneven p orbitals, which aren't counted, often outweigh it.", "Where the asymmetry is near 1, Vzz's sign and axis say little.", "The remaining notes are on the crystal's structure and ground state.", "Learned potentials relaxed some other structures of this formula and put them higher, and DFT didn't calculate them, so one may still be lower.", "In rougher runs, whose k-points may differ, another magnetic order has nearly the lowest one's energy, and a gap in r²SCAN+U that is about 0.3 eV narrower.", "The electrons with a U may settle in several states, and this is the lowest that a search found in this cell."]}, "run_times": {"this_property": ["r²SCAN+U single point with electric field gradients (26 atoms, 147 k-points, spin-polarised): 99 s on 16 vCPUs (AMD EPYC).", "r²SCAN+U single point (26 atoms, 147 k-points, spin-polarised): 2.7 min on 16 vCPUs (AMD EPYC).", "Together these used 70 vCPU-minutes."]}}